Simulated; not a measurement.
{"series": "on α-cristobalite SiO₂(101) with 4.9 single silanols per nm²: first SiH₂I₂ binds at O–H and loses I as HI; and in this step HY replaces the grafted group's I with Y, releasing HI", "what_changes": "the molecule HY", "about": "These values are gathered from the members' own records, and the series may have further members that aren't given here. A pair of members is compared in the methods that have both. The methods disagree on it if two put it in opposite orders, each by more than any stated margin, and it's otherwise too close to tell if one is within that margin. Signs are counted likewise. A percentage is null where the mean size is within the margin. Agreement between methods doesn't show that they're right.", "quantities": [{"quantity": "the largest rise on the whole way from the reactants to the products, any desorption included, in eV", "methods_and_checks": ["Plane-wave PAW DFT on slabs in the DFT code, with no zero-point terms. A learned potential proposed the structures, r²SCAN+rVV10 converged them, and any other method is a single point on those. This sort of step missed our check against measurements. Against 4 measured apparent activation energies, of silanes with silica's OH and of water with Al–CH₃, with zero-point terms added, r²SCAN+rVV10 was off by 0.27 eV on average (31% of their mean size), and too low in 2. On the same structures the error was 0.26 eV (30%) in HSE06-D3(BJ), 0.28 eV (33%) in rev-vdW-DF2, 0.48 eV (56%) in RPBE. Of 5 differences over 0.3 eV between those cases, r²SCAN+rVV10 had the right sign in 3, and was off by 0.45 eV (55%) on average. One reference was measured in supercritical CO₂, and one is our slope through two measured rates. No barrier of a metal precursor, or on a nitride, was checked. As a rough test of energies, one molecule's ligand exchanges in r²SCAN+rVV10 released this share of a whole cycle's measured heat, which includes the film's condensation: 72% for Al₂O₃. RPBE has no dispersion term, so can put a state that dispersion binds, as it does a large adsorbed molecule, far too high. The methods' agreement is therefore also counted without it. A value “on a cluster” is a hybrid's on the slab, corrected to the named method on a cluster that is cut from it, and so isn't independent of that hybrid's."], "members": [{"member": "H₂O", "r²SCAN+rVV10": 0.56, "CCSD(T) on a cluster": 0.68, "HSE06-D3(BJ)": 0.6, "rev-vdW-DF2": 0.6, "RPBE": 0.77, "ωB97M-V": 0.61}, {"member": "NH₃", "note": "Its own record lists a doubt.", "r²SCAN+rVV10": 1.0, "HSE06-D3(BJ)": 1.12, "rev-vdW-DF2": 0.84, "ωB97M-V": 0.95}], "agreement": {"margin": 0.03, "all methods but CCSD(T) on a cluster and RPBE": {"on_each_member's_sign": {"agree": 2, "disagree": 0}, "on_each_pair's_order": {"agree": 1, "disagree": 0}}, "all methods": {"on_each_member's_sign": {"agree": 2, "disagree": 0}, "on_each_pair's_order": {"agree": 1, "disagree": 0}}, "HSE06-D3(BJ) against r²SCAN+rVV10": {"on_each_member's_sign": {"agree": 2, "disagree": 0}, "on_each_pair's_order": {"agree": 1, "disagree": 0}, "mean_difference": 0.08, "mean_absolute_difference_as_percent_of_the_mean_size": 10.3, "mean_absolute_difference_in_changes_between_members_as_percent_of_their_mean_size": 18.2}, "rev-vdW-DF2 against r²SCAN+rVV10": {"on_each_member's_sign": {"agree": 2, "disagree": 0}, "on_each_pair's_order": {"agree": 1, "disagree": 0}, "mean_difference": -0.06, "mean_absolute_difference_as_percent_of_the_mean_size": 12.8, "mean_absolute_difference_in_changes_between_members_as_percent_of_their_mean_size": 45.5}, "ωB97M-V against r²SCAN+rVV10": {"on_each_member's_sign": {"agree": 2, "disagree": 0}, "on_each_pair's_order": {"agree": 1, "disagree": 0}, "mean_difference": 0.0, "mean_absolute_difference_as_percent_of_the_mean_size": 6.4, "mean_absolute_difference_in_changes_between_members_as_percent_of_their_mean_size": 22.7}}}, {"quantity": "the adsorption energy, in eV", "methods_and_checks": ["Plane-wave PAW DFT on slabs in the DFT code, with no zero-point terms. A learned potential proposed the structures, r²SCAN+rVV10 converged them, and any other method is a single point on those. This sort of step missed our check against measurements. Against 4 measured apparent activation energies, of silanes with silica's OH and of water with Al–CH₃, with zero-point terms added, r²SCAN+rVV10 was off by 0.27 eV on average (31% of their mean size), and too low in 2. On the same structures the error was 0.26 eV (30%) in HSE06-D3(BJ), 0.28 eV (33%) in rev-vdW-DF2, 0.48 eV (56%) in RPBE. Of 5 differences over 0.3 eV between those cases, r²SCAN+rVV10 had the right sign in 3, and was off by 0.45 eV (55%) on average. One reference was measured in supercritical CO₂, and one is our slope through two measured rates. No barrier of a metal precursor, or on a nitride, was checked. As a rough test of energies, one molecule's ligand exchanges in r²SCAN+rVV10 released this share of a whole cycle's measured heat, which includes the film's condensation: 72% for Al₂O₃. RPBE has no dispersion term, so can put a state that dispersion binds, as it does a large adsorbed molecule, far too high. The methods' agreement is therefore also counted without it. A value “on a cluster” is a hybrid's on the slab, corrected to the named method on a cluster that is cut from it, and so isn't independent of that hybrid's."], "members": [{"member": "H₂O", "r²SCAN+rVV10": -0.74, "CCSD(T) on a cluster": -0.65, "HSE06-D3(BJ)": -0.72, "rev-vdW-DF2": -0.69, "RPBE": -0.37, "ωB97M-V": -0.68}, {"member": "NH₃", "note": "Its own record lists a doubt.", "r²SCAN+rVV10": -0.97, "CCSD(T) on a cluster": -0.86, "HSE06-D3(BJ)": -0.98, "rev-vdW-DF2": -0.84, "RPBE": -0.37, "ωB97M-V": -0.92}], "agreement": {"margin": 0.03, "all methods but CCSD(T) on a cluster and RPBE": {"on_each_member's_sign": {"agree": 2, "disagree": 0}, "on_each_pair's_order": {"agree": 1, "disagree": 0}}, "all methods": {"on_each_member's_sign": {"agree": 2, "disagree": 0}, "on_each_pair's_order": {"agree": 0, "disagree": 0, "too_close_to_tell": 1}}, "HSE06-D3(BJ) against r²SCAN+rVV10": {"on_each_member's_sign": {"agree": 2, "disagree": 0}, "on_each_pair's_order": {"agree": 1, "disagree": 0}, "mean_difference": 0.005, "mean_absolute_difference_as_percent_of_the_mean_size": 1.8, "mean_absolute_difference_in_changes_between_members_as_percent_of_their_mean_size": 13.0}, "rev-vdW-DF2 against r²SCAN+rVV10": {"on_each_member's_sign": {"agree": 2, "disagree": 0}, "on_each_pair's_order": {"agree": 1, "disagree": 0}, "mean_difference": 0.09, "mean_absolute_difference_as_percent_of_the_mean_size": 10.5, "mean_absolute_difference_in_changes_between_members_as_percent_of_their_mean_size": 34.8}, "ωB97M-V against r²SCAN+rVV10": {"on_each_member's_sign": {"agree": 2, "disagree": 0}, "on_each_pair's_order": {"agree": 1, "disagree": 0}, "mean_difference": 0.055, "mean_absolute_difference_as_percent_of_the_mean_size": 6.4, "mean_absolute_difference_in_changes_between_members_as_percent_of_their_mean_size": 4.3}, "CCSD(T) on a cluster against r²SCAN+rVV10": {"on_each_member's_sign": {"agree": 2, "disagree": 0}, "on_each_pair's_order": {"agree": 1, "disagree": 0}, "mean_difference": 0.1, "mean_absolute_difference_as_percent_of_the_mean_size": 11.7, "mean_absolute_difference_in_changes_between_members_as_percent_of_their_mean_size": 8.7}, "RPBE against r²SCAN+rVV10": {"on_each_member's_sign": {"agree": 2, "disagree": 0}, "on_each_pair's_order": {"agree": 0, "disagree": 0, "too_close_to_tell": 1}, "mean_difference": 0.485, "mean_absolute_difference_as_percent_of_the_mean_size": 56.7, "mean_absolute_difference_in_changes_between_members_as_percent_of_their_mean_size": 100.0}}}, {"quantity": "the reaction energy, in eV", "methods_and_checks": ["Plane-wave PAW DFT on slabs in the DFT code, with no zero-point terms. A learned potential proposed the structures, r²SCAN+rVV10 converged them, and any other method is a single point on those. This sort of step missed our check against measurements. Against 4 measured apparent activation energies, of silanes with silica's OH and of water with Al–CH₃, with zero-point terms added, r²SCAN+rVV10 was off by 0.27 eV on average (31% of their mean size), and too low in 2. On the same structures the error was 0.26 eV (30%) in HSE06-D3(BJ), 0.28 eV (33%) in rev-vdW-DF2, 0.48 eV (56%) in RPBE. Of 5 differences over 0.3 eV between those cases, r²SCAN+rVV10 had the right sign in 3, and was off by 0.45 eV (55%) on average. One reference was measured in supercritical CO₂, and one is our slope through two measured rates. No barrier of a metal precursor, or on a nitride, was checked. As a rough test of energies, one molecule's ligand exchanges in r²SCAN+rVV10 released this share of a whole cycle's measured heat, which includes the film's condensation: 72% for Al₂O₃. RPBE has no dispersion term, so can put a state that dispersion binds, as it does a large adsorbed molecule, far too high. The methods' agreement is therefore also counted without it. A value “on a cluster” is a hybrid's on the slab, corrected to the named method on a cluster that is cut from it, and so isn't independent of that hybrid's."], "members": [{"member": "H₂O", "r²SCAN+rVV10": -0.46, "CCSD(T) on a cluster": -0.48, "HSE06-D3(BJ)": -0.31, "rev-vdW-DF2": -0.45, "RPBE": -0.34, "ωB97M-V": -0.45}, {"member": "NH₃", "note": "Its own record lists a doubt.", "r²SCAN+rVV10": 0.03, "CCSD(T) on a cluster": 0.01, "HSE06-D3(BJ)": 0.13, "rev-vdW-DF2": 0.0, "RPBE": 0.12, "ωB97M-V": 0.04}], "agreement": {"margin": 0.03, "all methods but CCSD(T) on a cluster and RPBE": {"on_each_member's_sign": {"agree": 1, "disagree": 0, "too_close_to_tell": 1}, "on_each_pair's_order": {"agree": 1, "disagree": 0}}, "all methods": {"on_each_member's_sign": {"agree": 1, "disagree": 0, "too_close_to_tell": 1}, "on_each_pair's_order": {"agree": 1, "disagree": 0}}, "HSE06-D3(BJ) against r²SCAN+rVV10": {"on_each_member's_sign": {"agree": 1, "disagree": 0, "too_close_to_tell": 1}, "on_each_pair's_order": {"agree": 1, "disagree": 0}, "mean_difference": 0.125, "mean_absolute_difference_as_percent_of_the_mean_size": 51.0, "mean_absolute_difference_in_changes_between_members_as_percent_of_their_mean_size": 10.2}, "rev-vdW-DF2 against r²SCAN+rVV10": {"on_each_member's_sign": {"agree": 1, "disagree": 0, "too_close_to_tell": 1}, "on_each_pair's_order": {"agree": 1, "disagree": 0}, "mean_difference": -0.01, "mean_absolute_difference_as_percent_of_the_mean_size": 8.2, "mean_absolute_difference_in_changes_between_members_as_percent_of_their_mean_size": 8.2}, "ωB97M-V against r²SCAN+rVV10": {"on_each_member's_sign": {"agree": 1, "disagree": 0, "too_close_to_tell": 1}, "on_each_pair's_order": {"agree": 1, "disagree": 0}, "mean_difference": 0.01, "mean_absolute_difference_as_percent_of_the_mean_size": 4.1, "mean_absolute_difference_in_changes_between_members_as_percent_of_their_mean_size": 0.0}, "CCSD(T) on a cluster against r²SCAN+rVV10": {"on_each_member's_sign": {"agree": 1, "disagree": 0, "too_close_to_tell": 1}, "on_each_pair's_order": {"agree": 1, "disagree": 0}, "mean_difference": -0.02, "mean_absolute_difference_as_percent_of_the_mean_size": 8.2, "mean_absolute_difference_in_changes_between_members_as_percent_of_their_mean_size": 0.0}, "RPBE against r²SCAN+rVV10": {"on_each_member's_sign": {"agree": 1, "disagree": 0, "too_close_to_tell": 1}, "on_each_pair's_order": {"agree": 1, "disagree": 0}, "mean_difference": 0.105, "mean_absolute_difference_as_percent_of_the_mean_size": 42.9, "mean_absolute_difference_in_changes_between_members_as_percent_of_their_mean_size": 6.1}}}]}